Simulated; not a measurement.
{"formula": "Cs4RbCl5", "space_group": "Immm", "property": "Bader charges", "method": {"name": "r²SCAN+rVV10, with Bader's analysis of the density", "program": "our DFT code", "known_error": "In our tests on over 100 crystals, our DFT code's and VASP's mean charges of an element differed by 0.01 e in the median, and by about 0.3 e at most, in perchlorates, where our DFT code's match a calculation with all the electrons."}, "notes": ["A Bader charge is not an oxidation state: in a salt it's usually smaller, and in an alloy it also counts how the atoms share the space.", "Our own script averages the atoms' charges, and gives any maximum of the density on a bond between two like atoms of a non-metal or metalloid to those atoms.", "The remaining notes are on the crystal's structure and ground state.", "The gap of a halide in r²SCAN+rVV10 is typically 25 to 35% too narrow, by our tests."], "structure": {"cell": {"a": 4.826, "b": 6.858, "c": 24.282}, "sites": [["Cs", "4i", 0, 0, 0.1962], ["Cs", "4i", 0, 0, 0.4002], ["Rb", "2a", 0, 0, 0], ["Cl", "2d", 0.5, 0, 0.5], ["Cl", "4j", 0.5, 0, 0.0928], ["Cl", "4j", 0.5, 0, 0.2977]], "relaxed_in": "r²SCAN+rVV10", "starting_structure": "a calculated one from the Alexandria database"}, "values": {"mean_charges_e": {"Cs": 0.85, "Rb": 0.86, "Cl": -0.85}, "mean_basin_volumes_Å3": {"Cs": 39.7, "Rb": 30.0, "Cl": 39.7}}, "ground_state": {"method": "r²SCAN+rVV10", "program": "our DFT code", "energy_above_hull_meV_per_atom": 36, "magnetic_order": "none"}, "notes_on_the_results": {"notes": ["The basins leave out 4% of the cell, where the density is under 0.001 electrons per bohr³."]}, "run_times": {"this_property": ["Our DFT code, r²SCAN+rVV10 single point with Bader charges (10 atoms, 96 k-points): 30 s on 4 vCPUs (Intel Xeon)."]}}